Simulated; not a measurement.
{"formula": "Ce3PS2", "space_group": "Immm", "property": "magnetic ground state among collinear orders", "method": {"name": "r²SCAN", "program": "dft", "known_error": "On compounds of Ce, Yb and the actinides in our tests, it told rightly whether a magnet has a net moment or is an antiferromagnet in 29 of 41, and gave moments to 30 of 43 that have no magnetic order. Its competing phases and elements may have used any of our builds. Put on one zero, their energies agreed within 0.13 meV per atom in nine of ten, but about one magnetic run in fifty ended in another state."}, "notes": ["The moments are spins alone, and a site's is that within a sphere whose radius is about 0.4 of its atom's shortest bond.", "A label such as Ce1 counts that element's sites, in the structure's order.", "r²SCAN leaves the 4f electron of trivalent Ce at the Fermi level, which can make an insulator a metal. A partly filled 4f shell has several states in r²SCAN, and a calculation can end in one that is up to 0.1 eV per atom above the lowest.", "r²SCAN can give a metal moments that are too large, or that the real one lacks, and can choose the wrong order.", "The moment on Ce is the spin alone, without the orbital moment, which opposes the spin and is usually larger."], "structure": {"cell": {"a": 4.142, "b": 5.853, "c": 12.43}, "sites": [["Ce", "2a", 0, 0, 0], ["Ce", "4i", 0, 0, 0.336], ["P", "2d", 0.5, 0, 0.5], ["S", "4j", 0.5, 0, 0.1667]], "relaxed_in": "r²SCAN", "starting_structure": "a calculated one from the Alexandria database"}, "values": {"magnetic_order": "antiferromagnetic", "kind_of_order_is_decided_in_this_method": false, "net_moment_μB_per_formula_unit": 0.0, "site_moments_μB": {"Ce1": [1.0, -1.0], "Ce2": [0.99, -0.99]}, "list_of_orders": null}, "ground_state": {"method": "r²SCAN", "program": "dft", "energy_above_hull_meV_per_atom": 0}, "notes_on_the_results": {"notes": ["The magnetic order is undecided, since the lowest states are too close to rank with confidence. One of them has a net moment of 1.1 μB per formula unit, and the values are for another. Spins are parallel out to 4.08 Å, and opposed in all of the Ce1–Ce2 pairs at 4.12 Å and in none of the Ce1–Ce1 pairs at 4.14 Å. The spins form alternating (010) layers, 2.9 Å apart. The pairs that S bridges at over 140° are Ce–S–Ce at 5.85 Å (179°) and 5.88 Å (180°), all parallel.", "This is the lowest state found from 13 collinear starts. With the two compared states relaxed and with the full k-points, this state lies 20 meV per Ce below parallel spins.", "Two rougher runs on one structure, from the same starting spins, ended 32 meV per atom apart, probably in different states of the electrons, so the differences between the crystal's magnetic orders are in doubt."]}}